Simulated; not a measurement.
{"formula": "GeTeSe", "space_group": "Immm", "property": "Seebeck coefficient against doping and temperature", "of": {"carriers": "holes"}, "method": {"name": "Boltzmann equation at a constant relaxation time, on HSE06's bands with spin–orbit coupling, as our own script fitted them to its levels and r²SCAN's", "program": "The DFT code and BoltzTraP2 26.3.1", "known_error": "In our tests on five undoped semimetals at 300 K, it had the wrong sign in two, and missed the measured coefficients by 8 to 79 μV/K, while it gave another, Fe₂VAl, a false gap of about 1 eV. In later tests with the DFT code on ScAs and WSi₂, whose bands overlap by over 1 eV, it had the right signs, and missed their small coefficients by up to 7 μV/K. Our only test on a doped crystal whose bands overlap by over 0.1 eV in r²SCAN was Cu₃SbSe₄, which is really a semiconductor, and there it missed measured coefficients by up to 370 μV/K."}, "notes": ["BoltzTraP2 interpolated the bands from 667 k-points that symmetry leaves distinct, and misses further points near the edges by about 6 meV.", "Each mass is that of one parabolic band with as many holes and the same conductivity or Seebeck coefficient. Those are of the holes alone, and count the undoped crystal's own among them.", "The values without an axis are for grains of all orientations side by side.", "While one sign of carrier conducts, the coefficient depends on how the relaxation time changes with energy, and not on its length. The second set of values has scattering in proportion to the density of states, which in doped crystals missed measurements by more, nearly always falling short, and sometimes had the wrong sign. Among undoped semimetals it had the measured sign in CoSi, NbP, NbAs, TaAs and ScAs, but on r²SCAN's bands not in Fe₂VAl.", "Doping only moves the Fermi level in the static crystal's bands, which is crude at 10²¹ per cm³. Phonon drag and polarons are left out, and whether the crystal can be so doped or so heated isn't calculated."], "caution": "Some of these results are doubtful; see the notes after them.", "values": {"seebeck_coefficient_microvolt_per_K": null}, "structure": {"cell": {"a": 3.752, "b": 7.76, "c": 12.373}, "sites": [["Ge", "4i", 0, 0, 0.1351], ["Te", "4g", 0, 0.2572, 0], ["Se", "4j", 0.5, 0, 0.2585]], "relaxed_in": "r²SCAN+rVV10", "starting_structure": "a calculated one from the Alexandria database"}, "ground_state": {"method": "r²SCAN+rVV10", "program": "dft", "energy_above_hull_meV_per_atom": 65, "magnetic_order": "none"}, "notes_on_the_results": {"notes": ["The fit to HSE06's levels misses by more than our check allows. So the figures are only a guide, and aren't counted as this crystal's values.", "The bands are r²SCAN's, corrected by a fit to HSE06's own levels at 66 k-points. Near the edges the fit misses a point that is left out of it by about 39 meV, on average.", "The bands have an overlap of 0.35 eV, against an overlap of 0.55 eV in r²SCAN with spin–orbit coupling. A narrow gap or an overlap can change much with the method, and these results with it. HSE06 was made self-consistent on a thin k-mesh, which can widen a narrow gap by about 0.05 eV.", "Within 0.3 eV of their top, the valence bands have maxima at the zone-boundary point k = (0, 0, 1) (one valley) and at a point near k = (0, 0.37, 0) (2 valleys, 0.21 eV lower). Here k is in the reciprocal axes of the conventional cell. Near the conduction band's bottom the fit misses one of HSE06's own levels by 26 meV. Valleys with a barrier of under 15 meV between them count as one.", "If the real crystal has a gap, even HSE06 may leave it too narrow or closed, since the structure was relaxed without one, which can move the bonds that set it.", "The undoped crystal's own electrons and holes change the coefficient by 10 μV/K or more up to 10²⁰ per cm³ at 300 K, up to 10²¹ at 600 K and up to 10²¹ at 900 K, and the second set's often at heavier doping and lower temperature too. Those values, of which some even have their sign reversed, hang on the overlap, and on giving electrons and holes the same relaxation time.", "The undoped values hang on the overlap, and the coefficient above all on the assumption that electrons and holes have the same relaxation time.", "The highest power factor is sought among the dopings of 10¹⁷ to 10²¹ per cm³ that give the coefficient the carriers' own sign, and leave the Fermi level within 0.5 eV of the overlap. At 900 K it is still rising at one of those limits. At 300, 600 and 900 K its coefficient is under 100 μV/K in size, so the carriers' own conduction of heat would leave a poor thermoelectric."]}, "run_times": {"this_property": ["r²SCAN single point, 2 runs (6 atoms): 8 s (48 k-points) and 24 s (540 k-points) on 4 vCPUs (Intel Xeon).", "r²SCAN single point with band energies, 2 runs (6 atoms, 288 k-points): 8 s (bands at 192 k-points) and 24 s (bands at 645 k-points) on 16 vCPUs.", "r²SCAN single point with band energies, 2 runs (6 atoms, 288 k-points): 14 s (bands at 25 k-points) and 21 s (bands at 28 k-points) on 4 vCPUs (Intel Xeon).", "r²SCAN+SOC single point with band energies, 12 runs (6 atoms, 288 k-points): from 7 s (bands at 12 k-points) to 45 s (bands at 135 k-points) on 16 vCPUs, summing to 5.7 min.", "Gaussian-process model of a hybrid's correction to the bands, 5 runs: 2 s each on 4 vCPUs (AMD EPYC), summing to 10 s.", "HSE06+SOC single point with band energies, 4 runs (6 atoms, 36 k-points, light settings): from 1.7 min (bands at 12 k-points) to 2.0 min (bands at 18 k-points) on 16 vCPUs (Intel Xeon), summing to 7.3 min.", "BoltzTraP2, band interpolation and Boltzmann transport (6 atoms, 5 bands, 667 irreducible k-points): 22 s on 4 vCPUs (AMD EPYC).", "BoltzTraP2, band interpolation and search for valleys (6 atoms, 5 bands, 667 irreducible k-points): 22 s on 4 vCPUs (AMD EPYC).", "Together these used 3.8 vCPU-hours."]}}